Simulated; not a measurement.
{"material": "amorphous SiO₂/largely crystalline HfO₂ with an oxide layer of 50% Al and 50% Bi", "family": "dipole layers between amorphous silica and largely crystalline hafnia", "design": {"dopant": "Bi", "codopant": "Al", "share": 50}, "added_cations_1e14_per_cm2": {"Al": 3.63, "Bi": 3.63}, "method": "Learned potentials made this structure. NEP89 quenched the two films, and PET-MAD relaxed them, and then, with every mass set to 25 u, melted the middle of the stack at 5000 K, held it at 3200 K for 4.5 ps, cooled it to 1400 K in 9 ps and then to 100 K, and relaxed it. r²SCAN at 500 eV (PAW, Γ point, dipole correction) then relaxed it for up to 12 steps, towards 0.12 eV/Å. Atoms tagged 0 stayed where the potentials put them, and those tagged 2 moved as one body. The undoped stacks' and crystalline oxides' values were calculated beforehand in the DFT code, with the same PAW files. A threshold shift is the vacuum step of a blank, which is the same stack with a layer of HfO₂, less this stack's.", "check_against_measurements": "This method missed its check: for six elements, differences between mean shifts were 0.32 V off, where 0.25 was allowed and predicting no change gives 0.44. That supports a large change's direction, and not its size. The other quantities are unchecked. Measured with Al alone, in other stacks: +40 mV for each 10¹⁴/cm² (Suarez-Segovia et al., IEEE Electron Device Letters), and +0.12 V for 0.56 nm of its oxide (Zheng et al., IEEE Transactions on Electron Devices, 2022). No measured shift was compared for Bi.", "limits": "There is no silicon channel, gate metal or fixed charge, and the layer was put at the interface by hand. The potentials have no explicit long-range electrostatics. PET-MAD's energies favour large dipoles more than r²SCAN's do, so it probably exaggerates differences between layers. The slab's free faces can set its gap. The melt's height is fixed by an assumed volume for each oxide, which the added thickness mostly repeats.", "note": "This is one small glass. Its step scatters from glass to glass by 0.6 to 1.2 V, depending on the layer, so only the mean of many is a prediction. A state's shares are as the DFT code divides it among the atoms, and another division would give other shares.", "zero_of_the_shifts": "The blank only adds HfO₂ to HfO₂, which should shift nothing, yet its vacuum step lies 0.26 ± 0.05 V from that of the stack with no layer, for an unknown cause. So the zero of these shifts is unsure by about that much, and those from the blank were mostly more negative than the measured ones.", "threshold_shift_of_all_cells_V": {"mean": -0.333, "standard_error": 0.073, "cells": 126, "mean_from_the_stack_with_no_layer": -0.07}, "r2SCAN": {"vacuum_step_hafnia_less_silica_eV": -1.138, "slab_gap_eV": 3.434, "highest_filled_state_shares": {"Si": 0.0, "O": 0.82, "Hf": 0.04, "Bi": 0.13, "Al": 0.0}, "lowest_empty_state_shares": {"Si": 0.02, "O": 0.42, "Hf": 0.01, "Bi": 0.54, "Al": 0.0}, "threshold_shift_V": -0.235, "largest_force_left_eV_per_angstrom": 0.096, "dopants": {"Al": {"effective_coordination_number": 3.95, "oxygen_bond_angstrom": 1.775, "share_of_its_oxygens_on_Si": 0.5, "share_of_its_oxygens_on_Hf": 0.44}, "Bi": {"effective_coordination_number": 4.37, "oxygen_bond_angstrom": 2.262, "share_of_its_oxygens_on_Si": 0.4, "share_of_its_oxygens_on_Hf": 0.6}}, "Si_O_Si_bridges": 40, "oxygens_on_one_Si": 16, "O_O_bonds": 0}, "structure_from_the_learned_potentials": {"cell_angstrom": [10.5, 10.5, 29.0], "elements": "Si Si Si O Si O Si O O O O Si Si Si Si O O Si O Si Si O O Si O Si O O Si O O Si O Si O Si Si O Si Si Si O O O O O O O O Si O O O O Si O O O O O O O O O O O O O O O O O O Hf Hf O O O O O O O O O Hf O O O O O O O O Hf O O O Hf O Hf O O Hf O Hf Hf Hf O O O Hf O O Hf Hf O O Hf O O Hf Hf O O O Hf Hf O O Hf Hf O Hf O O O O Hf Hf O O Hf O O O O Bi O Al O O Bi O Bi O O O O Al Al O Al O Bi", "tags": "10111100011101110101110110100110100001000111000001010100100100000101011121111211211122212221211122121122112222222211222211212111121121211212122111111111111111111111", "positions_angstrom": [[4.037, 8.218, 12.745], [4.583, 10.281, 6.164], [4.474, 6.169, 10.518], [8.862, 0.959, 9.857], [5.857, 6.849, 16.364], [7.269, 3.63, 10.098], [7.96, 3.932, 8.55], [3.571, 0.845, 5.406], [2.392, 4.998, 7.668], [0.98, 5.745, 13.857], [5.746, 6.815, 9.721], [6.18, 4.279, 14.549], [2.43, 1.911, 5.923], [2.852, 0.374, 11.496], [5.636, 3.227, 10.179], [3.05, 0.827, 9.972], [4.439, 0.126, 7.767], [1.181, 4.227, 13.315], [9.932, 1.533, 7.422], [8.766, 3.027, 13.487], [8.329, 0.658, 11.352], [4.412, 6.846, 11.963], [4.771, 2.489, 8.945], [0.341, 9.374, 11.653], [4.735, 4.572, 10.612], [3.667, 1.329, 8.569], [3.12, 6.481, 9.748], [2.744, 3.464, 5.495], [8.448, 7.494, 6.721], [6.069, 5.832, 15.092], [9.324, 9.953, 11.901], [3.612, 7.319, 6.451], [2.987, 7.886, 13.897], [7.721, 10.218, 5.983], [0.664, 5.128, 5.802], [2.115, 6.365, 8.5], [6.062, 6.389, 8.19], [8.334, 1.901, 12.351], [2.249, 4.91, 6.043], [8.604, 1.15, 8.276], [9.87, 1.815, 5.819], [2.361, 4.003, 12.229], [0.421, 8.76, 10.161], [8.824, 7.296, 10.549], [9.361, 3.34, 5.481], [0.924, 1.578, 5.354], [7.606, 2.42, 8.091], [9.434, 7.773, 7.999], [8.337, 8.736, 5.68], [10.023, 7.525, 9.496], [4.711, 6.505, 7.329], [5.323, 2.393, 11.508], [7.852, 10.403, 7.595], [6.96, 10.262, 11.472], [9.651, 4.77, 6.225], [9.295, 4.494, 7.797], [0.642, 6.37, 9.185], [6.132, 10.405, 5.637], [3.072, 6.178, 5.395], [7.553, 4.132, 13.622], [4.128, 8.732, 5.865], [7.008, 7.414, 7.415], [8.808, 6.131, 5.891], [6.715, 4.896, 8.179], [2.352, 7.602, 7.461], [9.295, 10.169, 17.828], [8.712, 0.802, 5.239], [1.26, 0.197, 11.77], [2.51, 1.845, 7.55], [3.507, 9.412, 11.751], [7.223, 8.439, 19.441], [8.882, 2.279, 14.918], [8.638, 1.635, 23.687], [8.174, 9.456, 16.083], [8.268, 10.071, 19.696], [9.652, 6.944, 18.026], [4.521, 7.734, 16.419], [8.608, 3.386, 21.733], [3.703, 2.176, 15.822], [3.783, 3.536, 17.849], [0.954, 8.621, 23.761], [4.042, 10.462, 17.653], [8.959, 2.594, 17.785], [1.621, 7.455, 18.712], [4.763, 5.123, 22.217], [8.642, 8.628, 23.697], [8.606, 10.374, 21.741], [2.182, 5.265, 19.875], [5.883, 3.377, 21.921], [3.393, 1.628, 23.699], [8.611, 6.885, 21.732], [4.386, 1.667, 19.689], [0.638, 6.88, 21.932], [2.94, 3.41, 19.711], [1.679, 3.3, 14.579], [9.892, 5.263, 20.095], [3.394, 8.618, 23.687], [7.352, 6.876, 23.313], [1.124, 3.521, 18.38], [10.018, 5.132, 22.218], [7.697, 9.754, 14.194], [1.191, 1.734, 16.611], [7.347, 3.381, 23.313], [3.359, 6.857, 21.739], [8.437, 6.835, 19.652], [3.179, 0.041, 19.581], [10.018, 8.626, 22.23], [3.353, 10.38, 21.742], [3.354, 3.368, 21.733], [3.392, 5.114, 23.693], [10.019, 1.629, 22.225], [0.952, 1.629, 23.756], [0.949, 5.129, 23.751], [7.35, 10.378, 23.321], [1.16, 7.557, 14.577], [1.871, 1.688, 19.884], [0.631, 3.379, 21.935], [2.103, 10.375, 23.331], [6.203, 8.624, 23.745], [0.632, 10.376, 21.947], [8.051, 2.911, 19.619], [5.032, 1.822, 17.373], [6.197, 5.128, 23.743], [1.369, 10.199, 18.597], [8.639, 5.136, 23.684], [0.689, 5.609, 18.573], [2.164, 3.586, 16.544], [4.847, 3.899, 13.747], [7.138, 1.197, 19.822], [2.102, 6.871, 23.324], [0.389, 8.675, 17.701], [9.978, 8.52, 15.751], [4.762, 1.628, 22.223], [9.764, 8.626, 20.111], [6.2, 1.634, 23.746], [7.424, 5.023, 19.62], [6.91, 0.775, 16.563], [4.77, 8.622, 22.221], [0.364, 1.534, 18.449], [5.878, 10.378, 21.937], [1.938, 8.784, 16.236], [2.102, 3.375, 23.322], [5.884, 6.873, 21.922], [4.685, 4.834, 20.083], [6.411, 3.238, 15.811], [9.667, 1.592, 20.099], [2.225, 1.035, 14.75], [4.199, 8.839, 20.108], [3.965, 3.222, 12.404], [3.326, 1.449, 12.651], [10.171, 3.656, 12.949], [3.653, 6.898, 19.334], [6.359, 3.083, 18.341], [5.83, 0.324, 13.73], [5.514, 8.752, 13.198], [7.107, 7.904, 16.405], [0.493, 8.41, 12.925], [5.769, 5.978, 17.705], [5.896, 4.698, 18.817], [3.683, 9.219, 16.333], [1.498, 5.462, 16.662], [7.877, 2.326, 16.365], [4.095, 10.226, 14.946], [7.686, 8.314, 12.241]]}, "structure_after_r2SCAN": {"cell_angstrom": [10.5, 10.5, 29.0], "elements": "Si Si Si O Si O Si O O O O Si Si Si Si O O Si O Si Si O O Si O Si O O Si O O Si O Si O Si Si O Si Si Si O O O O O O O O Si O O O O Si O O O O O O O O O O O O O O O O O O Hf Hf O O O O O O O O O Hf O O O O O O O O Hf O O O Hf O Hf O O Hf O Hf Hf Hf O O O Hf O O Hf Hf O O Hf O O Hf Hf O O O Hf Hf O O Hf Hf O Hf O O O O Hf Hf O O Hf O O O O Bi O Al O O Bi O Bi O O O O Al Al O Al O Bi", "tags": "10111100011101110101110110100110100001000111000001010100100100000101011121111211211122212221211122121122112222222211222211212111121121211212122111111111111111111111", "positions_angstrom": [[4.192, 8.06, 12.619], [4.583, 10.281, 6.164], [4.491, 6.109, 10.461], [8.885, 0.879, 9.839], [6.144, 6.353, 16.446], [7.326, 3.636, 10.093], [7.96, 3.932, 8.55], [3.571, 0.845, 5.406], [2.392, 4.998, 7.668], [1.327, 5.368, 13.969], [5.736, 6.859, 9.704], [6.451, 3.884, 14.605], [2.43, 1.911, 5.923], [3.063, 0.113, 11.437], [5.684, 3.213, 10.144], [3.074, 0.768, 9.973], [4.439, 0.126, 7.767], [1.453, 3.826, 13.431], [9.932, 1.533, 7.422], [9.008, 2.714, 13.556], [8.456, 0.479, 11.344], [4.476, 6.613, 11.975], [4.771, 2.489, 8.945], [0.456, 9.133, 11.647], [4.801, 4.554, 10.421], [3.667, 1.329, 8.569], [3.101, 6.482, 9.767], [2.744, 3.464, 5.495], [8.448, 7.494, 6.721], [6.321, 5.434, 15.124], [9.487, 9.803, 11.86], [3.612, 7.319, 6.451], [3.025, 7.903, 13.7], [7.721, 10.218, 5.983], [0.664, 5.128, 5.802], [2.115, 6.365, 8.5], [6.062, 6.389, 8.19], [8.52, 1.692, 12.369], [2.249, 4.91, 6.043], [8.604, 1.15, 8.276], [9.87, 1.815, 5.819], [2.602, 3.628, 12.313], [0.497, 8.617, 10.118], [8.871, 7.121, 10.487], [9.361, 3.34, 5.481], [0.924, 1.578, 5.354], [7.606, 2.42, 8.091], [9.434, 7.773, 7.999], [8.337, 8.736, 5.68], [10.05, 7.432, 9.453], [4.711, 6.505, 7.329], [5.445, 2.336, 11.449], [7.852, 10.403, 7.595], [7.1, 10.087, 11.507], [9.651, 4.77, 6.225], [9.295, 4.494, 7.797], [0.63, 6.268, 9.118], [6.132, 10.405, 5.637], [3.072, 6.178, 5.395], [7.819, 3.833, 13.683], [4.128, 8.732, 5.865], [7.008, 7.414, 7.415], [8.808, 6.131, 5.891], [6.715, 4.896, 8.179], [2.352, 7.602, 7.461], [9.567, 9.545, 17.83], [8.712, 0.802, 5.239], [1.518, -0.171, 11.875], [2.51, 1.845, 7.55], [3.793, 9.167, 11.477], [7.562, 7.745, 19.489], [9.111, 1.9, 14.953], [9.005, 0.936, 23.67], [8.454, 8.978, 16.072], [8.589, 9.39, 19.709], [9.971, 6.249, 17.996], [4.726, 7.106, 16.554], [8.974, 2.687, 21.716], [4.043, 1.578, 15.816], [4.147, 2.902, 17.874], [1.32, 7.922, 23.744], [4.317, 9.813, 17.694], [9.3, 1.978, 17.796], [1.946, 6.807, 18.706], [5.129, 4.424, 22.2], [9.008, 7.929, 23.68], [8.972, 9.676, 21.724], [2.514, 4.6, 19.889], [6.249, 2.678, 21.904], [3.759, 0.929, 23.682], [8.977, 6.187, 21.715], [4.717, 0.992, 19.654], [1.004, 6.181, 21.915], [3.268, 2.749, 19.721], [1.943, 2.785, 14.615], [10.225, 4.565, 20.083], [3.76, 7.92, 23.67], [7.718, 6.178, 23.297], [1.462, 2.844, 18.396], [10.385, 4.433, 22.202], [7.937, 9.337, 14.2], [1.538, 1.055, 16.607], [7.713, 2.682, 23.296], [3.725, 6.158, 21.722], [8.761, 6.136, 19.64], [3.474, -0.638, 19.595], [10.385, 7.928, 22.213], [3.719, 9.681, 21.726], [3.72, 2.669, 21.717], [3.758, 4.416, 23.676], [10.385, 0.93, 22.209], [1.318, 0.931, 23.739], [1.315, 4.43, 23.734], [7.716, 9.68, 23.304], [1.308, 7.258, 14.459], [2.204, 1.017, 19.893], [0.997, 2.68, 21.918], [2.469, 9.676, 23.314], [6.569, 7.926, 23.728], [0.998, 9.678, 21.93], [8.395, 2.243, 19.633], [5.317, 1.169, 17.451], [6.564, 4.429, 23.726], [1.657, 9.526, 18.622], [9.005, 4.437, 23.667], [1.03, 4.938, 18.574], [2.514, 2.942, 16.564], [5.09, 3.484, 13.862], [7.464, 0.519, 19.784], [2.468, 6.172, 23.307], [0.661, 8.014, 17.741], [10.206, 7.99, 15.716], [5.128, 0.93, 22.206], [10.118, 7.936, 20.052], [6.566, 0.935, 23.729], [7.753, 4.326, 19.651], [7.152, 0.298, 16.498], [5.136, 7.924, 22.204], [0.693, 0.884, 18.446], [6.244, 9.679, 21.92], [2.18, 8.209, 16.222], [2.469, 2.676, 23.305], [6.25, 6.174, 21.906], [5.041, 4.145, 20.062], [6.715, 2.848, 15.838], [10.0, 0.904, 20.09], [2.548, 0.437, 14.748], [4.518, 8.147, 20.081], [4.163, 2.834, 12.548], [3.636, 1.044, 12.675], [10.422, 3.351, 13.06], [3.979, 6.227, 19.303], [6.736, 2.436, 18.293], [6.103, -0.003, 13.928], [5.663, 8.518, 13.145], [7.304, 7.509, 16.446], [0.464, 8.036, 12.828], [6.241, 5.427, 17.756], [6.247, 4.053, 18.786], [3.93, 8.613, 16.379], [1.911, 4.786, 16.745], [8.117, 1.896, 16.42], [4.431, 9.678, 15.075], [7.787, 8.088, 12.16]]}, "run_times": ["melt and quench of 2 cells with the learned potential PET-MAD, 64 runs (164 atoms): 3,528 to 5,524 s each on 4 vCPUs (AMD EPYC).", "r²SCAN relaxation, 128 runs (164 atoms): 132 to 892 s each on 16 vCPUs (AMD EPYC, Intel Xeon).", "HSE06 single point, 4 runs (164 atoms): 434 to 742 s each on 16 vCPUs (AMD EPYC, Intel Xeon)."]}